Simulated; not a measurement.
{"property": "hyperfine couplings of a paramagnetic defect, as ESR and ENDOR would see them", "host": "wurtzite ZnO", "formula": "ZnO", "defect": "Ag on a site of Zn next to Mg on a site of Zn", "symbol": "Ag_Zn–Mg_Zn", "charge": 1, "spin_S": "1", "method": "Every coupling is calculated by DFT, and not measured, in the plane-wave PAW program VASP 6.6.1 (a patched build), with the tensors as in Szász, Hornos, Marsman and Gali (Phys. Rev. B 88, 075202). Each is under its method's name: the screened hybrid HSE06; DD-PBE0, an unscreened hybrid with a share of 1/ε∞ = 0.229 of exact exchange (with ε∞ from r²SCAN in our DFT code); the meta-GGA r²SCAN; or the GGA PBEsol. With less exact exchange a trapped carrier tends to spread further. The cell has 140 sites, on r²SCAN's lattice from our DFT code, with the Γ point alone, a cutoff of 405 eV and the PAW files Ag_sv_GW, Mg_pv, O and Zn_GW. The starting structure and the spin came from an earlier search over sites, shapes and spins, in r²SCAN and HSE06 in our DFT code. HSE06 relaxed it at that spin, aiming at forces under 0.05 eV/Å. Each method was then made self-consistent at that one structure and spin, from HSE06's orbitals. To show the one k-point's error, which is probably smaller in the hybrids, PBEsol was also run on a 2×2×2 Monkhorst–Pack mesh. The contact term includes VASP's perturbative term for the core's polarisation at Ag and O, which VASP finds with a GGA's potential in every method. It leaves out the frozen core's polarisation at Mg and Zn. No zero-field splitting is given, since this method can't give one for spins on heavier atoms or on separate anions. The calculation is scalar-relativistic, with no spin–orbit coupling, and so has no g shift and no orbital term. It has no vibrations either. Nuclear spins, moments and abundances are from EasySpin's table, after Stone (IAEA INDC(NDS)-0658 and 0650). For Zn the quadrupole moment is from Stone's later table (INDC(NDS)-0833).", "lab_check": "For transition-metal guests' own nuclei, the method missed its check against 28 measured couplings: HSE06's median error in a coupling's size was 39%, with 8 within 30%. DD-PBE0's was 39%, r²SCAN's 51% and PBEsol's 48%. Even the 16 d³ and d⁵ ions of V to Fe, which have little orbital moment, were all too small in size in HSE06, by 30 to 57%. The 5 d⁷ and d⁸ ions of Co, Ni and Cu, whose orbital term is left out, were all too large, by 15 to 216%. For nuclei other than transition-metal guests' own, the method passed its check against 73 measured couplings of 45 centres: HSE06's median error in a coupling's size was 7%, with 65 within 30%. DD-PBE0's was 7%, r²SCAN's 10% and PBEsol's 19%. HSE06's median error in 16 measured quadrupole couplings' sizes was 8%, and 58 of 71 centres had the point group of their source's model. Signs weren't checked, and many of the measured values were read from abstracts or from others' tables. Another 8 measured centres have no finished calculation.", "known_error": "In tests in HSE06 on a few centres, the largest coupling of the atom with the most spin changed by up to 7% in a cell twice as large (5 centres, in SiC, AlN, Si₃N₄ and HfO₂), by up to 3% with a higher cutoff and finer grids (9 centres), and by under 1% when relaxed further (10). In the first two of those tests, weaker couplings changed by up to 11% and 6%. All of those were at the Γ point. For five more centres in smaller cells of InGaZnO₄, In₂O₃ and ZnO, three of them at a mean-value point, the higher cutoff and finer grids changed none by over 4%. In narrower gaps the spin reaches further, and the errors are larger: for Se⁺ in Si, in PBEsol, 512 sites on a mesh changed the nearest Si's coupling by about 20%, and a weaker one by over a factor of two. Each PAW file was tested on a few small radicals or free ions, against all-electron X2C in PySCF in the same functional, with the coupling's operator by our own code. Each isotope below has VASP's error in a for the worst test with s-like spin, and for the worst with pure p or d spin, whose a comes from polarisation alone, where there was such a test. Those errors are percentages of the all-electron HSE06 value, and a positive one lies on the side away from zero. With p or d spin, much of r²SCAN's and PBEsol's difference from HSE06 in a is this error in the core's treatment, so b and the atoms' spins compare the functionals more fairly. The field gradients weren't tested in that way. Quadrupole couplings of B, Zn, Ga, Ge and In may be somewhat off. Searching 61 defects again, with three times the random moves, found a lower state at 7 of their 183 stable charges (4%).", "definitions": "Couplings are for H = S·A·I, with the state's whole spin S, and include the sign of the isotope's magnetic moment. The isotropic part a is the contact term. The axial part b is half of the dipolar principal value of largest size, so an axial tensor has a + 2b along its axis and a − b across it. At g = 2, 28.0 MHz splits a line by 1 mT. Vzz is the electric field gradient's principal value of largest size, and η is |Vxx − Vyy|/|Vzz|. In the methods other than HSE06, b and Vzz are from the principal values whose axes lie nearest to HSE06's. An atom's spin is the net spin, in electrons, of all the space that is nearer to it than to any other atom, so a vacancy's is shared among its neighbours. The parts by angular momentum are those within its PAW sphere, which misses much of a diffuse orbital and can take in some of a neighbour's. Places are in Å from the defect's middle. They and the axes are in the Cartesian frame of the primitive cell below. A small v is a vacancy.", "notes": ["Spin lies in the d shell of Ag. Except in high-spin d⁵ and octahedral d³, the missing orbital term can change its couplings by up to a factor of three, or even their sign."], "structure_in_HSE06": {"in_words": "One Ag lies on a 4-fold site of Zn, with 4 O at 2.08 to 2.13 Å. One Mg lies on a 4-fold site of Zn, with 4 O at 1.93 to 1.96 Å. Those two atoms are 3.35 Å apart.", "atoms_as_element_x_y_z_spin": ["Ag -0.76 1.49 -0.07 0.60", "Mg 0.76 -1.49 0.07 0.00", "O 0.88 0.32 -0.60 0.17", "O 2.38 -2.36 -0.57 0.00", "O -0.88 -2.32 -0.57 0.00", "O 0.73 -1.40 2.02 0.00", "O -0.97 3.50 -0.60 0.21", "O -0.88 1.43 2.05 0.41", "O -2.56 0.47 -0.58 0.41"]}, "spin_on_all_atoms_by_element": {"HSE06": {"Ag": 0.6, "Mg": 0.0, "O": 1.36, "Zn": 0.04}, "DD-PBE0": {"Ag": 0.6, "Mg": 0.0, "O": 1.35, "Zn": 0.05}, "r²SCAN": {"Ag": 0.54, "Mg": 0.0, "O": 1.33, "Zn": 0.14}, "PBEsol": {"Ag": 0.5, "Mg": 0.0, "O": 1.3, "Zn": 0.2}, "PBEsol on the mesh": {"Ag": 0.52, "Mg": 0.0, "O": 1.3, "Zn": 0.19}}, "isotopes": {"¹⁰⁷Ag": {"I": "1/2", "γ/2π_MHz/T": -1.731, "natural_abundance_percent": 51.839, "tests_on_radicals": {"with pure d spin": {"all_electron_a_in_HSE06_MHz": 108, "VASP's_error_percent": {"HSE06": 2}}, "with s-like spin": {"all_electron_a_in_HSE06_MHz": -1759, "VASP's_error_percent": {"HSE06": 1, "r²SCAN": 1, "PBEsol": 0}}, "VASP's_error_in_b_in_HSE06_percent": 1}}, "²⁵Mg": {"I": "5/2", "γ/2π_MHz/T": -2.608, "Q_barn": 0.199, "natural_abundance_percent": 10.0, "tests_on_radicals": {"with s-like spin": {"all_electron_a_in_HSE06_MHz": -177, "VASP's_error_percent": {"HSE06": 0, "r²SCAN": -6, "PBEsol": 0}}, "VASP's_error_in_b_in_HSE06_percent": 1}}, "¹⁷O": {"I": "5/2", "γ/2π_MHz/T": -5.774, "Q_barn": -0.0256, "natural_abundance_percent": 0.038, "tests_on_radicals": {"with s-like spin": {"all_electron_a_in_HSE06_MHz": -275, "VASP's_error_percent": {"HSE06": 3, "r²SCAN": 15, "PBEsol": 6}}, "with pure p spin": {"all_electron_a_in_HSE06_MHz": -58.8, "VASP's_error_percent": {"HSE06": 5, "r²SCAN": 69, "PBEsol": 19}}, "VASP's_error_in_b_in_HSE06_percent": 2}}, "⁶⁷Zn": {"I": "5/2", "γ/2π_MHz/T": 2.669, "Q_barn": 0.122, "natural_abundance_percent": 4.1, "tests_on_radicals": {"with s-like spin": {"all_electron_a_in_HSE06_MHz": 577, "VASP's_error_percent": {"HSE06": -2, "r²SCAN": -1, "PBEsol": 0}}, "VASP's_error_in_b_in_HSE06_percent": 3}}}, "about_the_shells": "No symmetry was imposed on the runs. The approximate point group has those of the crystal's operations that keep the nearby atoms within 0.07 Å (0.2 Å in a flexible network, if its bonds match), and the main spins and their couplings within 15%, in HSE06 or on a mesh if one was run. Spins and tensors are averaged over it, since the supercell and its k-point often have less symmetry than the defect. Where they split like nuclei by more than that, the group found is too low. A shell is the nuclei of one element that lie about as far from the defect's middle and whose principal values match within about 5% of the largest, by symmetry or by chance. Its values are their mean, and its place, neighbours and axis are those of one of them. Only the defect's own atoms, those with the most spin and the most strongly coupled are given, and none that lies nearly as close to the defect's image in the next cell. The values are for one frozen structure, whose spin can be gathered on fewer atoms than ESR finds. A real centre that hops or tunnels between like distortions shows their average, and one on another of the host's sites may differ.", "approximate_point_group": "C1", "shells": [{"nucleus": "¹⁰⁷Ag", "count": 1, "role": "the defect's own and the one with the most spin in HSE06", "place_Å": "-0.76 1.49 -0.07", "neighbours": "4 O at 2.08 to 2.13 Å", "spin_on_each_atom": {"HSE06": 0.605, "DD-PBE0": 0.604, "r²SCAN": 0.539, "PBEsol": 0.5, "PBEsol on the mesh": 0.516}, "spin_in_its_sphere_in_HSE06": {"s": -0.013, "p": 0.01, "d": 0.587, "f": 0.001}, "isotropic_a_MHz": {"HSE06": 99.0, "DD-PBE0": 94.8, "r²SCAN": 57.2, "PBEsol": 28.5, "PBEsol on the mesh": 31.0}, "core's_part_of_a_in_HSE06_MHz": 12.1, "axial_b_MHz": {"HSE06": -4.32, "DD-PBE0": -4.33, "r²SCAN": -3.93, "PBEsol": -3.9, "PBEsol on the mesh": -3.74}, "principal_values_in_HSE06_MHz": [105, 102, 90.4], "axis_of_b_in_HSE06": "0.43 0.24 0.87"}, {"nucleus": "²⁵Mg", "count": 1, "role": "the defect's own", "place_Å": "0.76 -1.49 0.07", "from_the_nearest_atom_with_the_most_spin_Å": 3.35, "neighbours": "4 O at 1.93 to 1.96 Å", "spin_on_each_atom": {"HSE06": -0.002, "DD-PBE0": -0.002, "r²SCAN": -0.002, "PBEsol": -0.001, "PBEsol on the mesh": -0.001}, "isotropic_a_MHz": {"HSE06": 0.4, "DD-PBE0": 0.39, "r²SCAN": 0.41, "PBEsol": 0.33, "PBEsol on the mesh": 0.39}, "axial_b_MHz": {"HSE06": -0.09, "DD-PBE0": -0.09, "r²SCAN": -0.08, "PBEsol": -0.07, "PBEsol on the mesh": -0.08}, "principal_values_in_HSE06_MHz": [0.49, 0.48, 0.23], "axis_of_b_in_HSE06": "-0.34 0.93 -0.10", "quadrupole_coupling_eQVzz/h_MHz": {"HSE06": -2.91, "DD-PBE0": -2.89, "r²SCAN": -2.76, "PBEsol": -2.63, "PBEsol on the mesh": -2.64}, "η_in_HSE06": 0.52}, {"nucleus": "¹⁷O", "count": 2, "place_Å": "-0.88 1.43 2.05", "from_the_nearest_atom_with_the_most_spin_Å": 2.13, "neighbours": "3 Zn at 2.02 to 2.03 Å and 1 Ag at 2.13 Å", "spin_on_each_atom": {"HSE06": 0.407, "DD-PBE0": 0.401, "r²SCAN": 0.304, "PBEsol": 0.258, "PBEsol on the mesh": 0.269}, "spin_in_its_sphere_in_HSE06": {"s": 0.009, "p": 0.354}, "isotropic_a_MHz": {"HSE06": -26.2, "DD-PBE0": -24.8, "r²SCAN": -29.7, "PBEsol": -14.7, "PBEsol on the mesh": -14.4}, "core's_part_of_a_in_HSE06_MHz": 28.9, "axial_b_MHz": {"HSE06": -32.1, "DD-PBE0": -31.5, "r²SCAN": -22.8, "PBEsol": -17.8, "PBEsol on the mesh": -18.6}, "principal_values_in_HSE06_MHz": [-90.3, 7.42, 4.38], "axis_of_b_in_HSE06": "0.02 -0.01 1.00", "quadrupole_coupling_eQVzz/h_MHz": {"HSE06": -7.49, "DD-PBE0": -7.33, "r²SCAN": -4.72, "PBEsol": -3.56, "PBEsol on the mesh": -3.79}, "η_in_HSE06": 0.03}, {"nucleus": "¹⁷O", "count": 1, "place_Å": "-0.97 3.50 -0.60", "from_the_nearest_atom_with_the_most_spin_Å": 2.08, "neighbours": "3 Zn at 1.96 to 2.01 Å and 1 Ag at 2.08 Å", "spin_on_each_atom": {"HSE06": 0.209, "DD-PBE0": 0.209, "r²SCAN": 0.19, "PBEsol": 0.175, "PBEsol on the mesh": 0.182}, "spin_in_its_sphere_in_HSE06": {"s": 0.005, "p": 0.184}, "isotropic_a_MHz": {"HSE06": -12.9, "DD-PBE0": -12.3, "r²SCAN": -16.0, "PBEsol": -6.67, "PBEsol on the mesh": -7.1}, "core's_part_of_a_in_HSE06_MHz": 15.3, "axial_b_MHz": {"HSE06": -14.6, "DD-PBE0": -14.5, "r²SCAN": -11.6, "PBEsol": -9.72, "PBEsol on the mesh": -10.1}, "principal_values_in_HSE06_MHz": [-42.1, 4.96, -1.66], "axis_of_b_in_HSE06": "0.38 0.81 -0.45", "quadrupole_coupling_eQVzz/h_MHz": {"HSE06": -2.87, "DD-PBE0": -2.84, "r²SCAN": -1.96, "PBEsol": -1.51, "PBEsol on the mesh": -1.61}, "η_in_HSE06": 0.16}, {"nucleus": "¹⁷O", "count": 1, "place_Å": "0.88 0.32 -0.60", "from_the_nearest_atom_with_the_most_spin_Å": 2.09, "neighbours": "1 Mg at 1.93 Å, 2 Zn at 1.98 to 2.00 Å and 1 Ag at 2.09 Å", "spin_on_each_atom": {"HSE06": 0.174, "DD-PBE0": 0.174, "r²SCAN": 0.163, "PBEsol": 0.15, "PBEsol on the mesh": 0.157}, "spin_in_its_sphere_in_HSE06": {"s": 0.004, "p": 0.153}, "isotropic_a_MHz": {"HSE06": -9.61, "DD-PBE0": -9.04, "r²SCAN": -12.6, "PBEsol": -4.73, "PBEsol on the mesh": -5.06}, "core's_part_of_a_in_HSE06_MHz": 12.6, "axial_b_MHz": {"HSE06": -11.8, "DD-PBE0": -11.7, "r²SCAN": -9.93, "PBEsol": -8.39, "PBEsol on the mesh": -8.83}, "principal_values_in_HSE06_MHz": [-33.2, 5.66, -1.26], "axis_of_b_in_HSE06": "0.89 -0.02 -0.46", "quadrupole_coupling_eQVzz/h_MHz": {"HSE06": 3.11, "DD-PBE0": 3.12, "r²SCAN": 3.02, "PBEsol": 2.86, "PBEsol on the mesh": 2.88}, "η_in_HSE06": 0.97}, {"nucleus": "⁶⁷Zn", "count": 1, "place_Å": "-4.17 1.47 0.07", "from_the_nearest_atom_with_the_most_spin_Å": 3.41, "neighbours": "4 O at 1.95 to 2.01 Å", "spin_on_each_atom": {"HSE06": 0.004, "DD-PBE0": 0.005, "r²SCAN": 0.009, "PBEsol": 0.012, "PBEsol on the mesh": 0.012}, "spin_in_its_sphere_in_HSE06": {"s": -0.003, "p": -0.002, "d": 0.01}, "isotropic_a_MHz": {"HSE06": -6.03, "DD-PBE0": -5.94, "r²SCAN": -6.09, "PBEsol": -4.29, "PBEsol on the mesh": -4.25}, "axial_b_MHz": {"HSE06": -0.62, "DD-PBE0": -0.65, "r²SCAN": -0.78, "PBEsol": -0.74, "PBEsol on the mesh": -0.78}, "principal_values_in_HSE06_MHz": [-7.28, -5.63, -5.19], "axis_of_b_in_HSE06": "-0.02 -0.51 0.86", "quadrupole_coupling_eQVzz/h_MHz": {"HSE06": 9.36, "DD-PBE0": 9.28, "r²SCAN": 7.27, "PBEsol": 6.45, "PBEsol on the mesh": 6.74}, "η_in_HSE06": 0.28}, {"nucleus": "⁶⁷Zn", "count": 1, "place_Å": "-2.50 -1.44 0.06", "from_the_nearest_atom_with_the_most_spin_Å": 3.41, "neighbours": "4 O at 1.95 to 2.02 Å", "spin_on_each_atom": {"HSE06": 0.004, "DD-PBE0": 0.005, "r²SCAN": 0.008, "PBEsol": 0.01, "PBEsol on the mesh": 0.011}, "spin_in_its_sphere_in_HSE06": {"s": -0.003, "p": -0.002, "d": 0.01}, "isotropic_a_MHz": {"HSE06": -5.8, "DD-PBE0": -5.74, "r²SCAN": -5.64, "PBEsol": -3.94, "PBEsol on the mesh": -4.1}, "axial_b_MHz": {"HSE06": -0.62, "DD-PBE0": -0.64, "r²SCAN": -0.74, "PBEsol": -0.7, "PBEsol on the mesh": -0.76}, "principal_values_in_HSE06_MHz": [-7.04, -5.45, -4.91], "axis_of_b_in_HSE06": "-0.47 0.24 0.85", "quadrupole_coupling_eQVzz/h_MHz": {"HSE06": 10.4, "DD-PBE0": 10.3, "r²SCAN": 8.35, "PBEsol": 7.56, "PBEsol on the mesh": 7.9}, "η_in_HSE06": 0.32}, {"nucleus": "⁶⁷Zn", "count": 1, "place_Å": "0.78 0.44 2.67", "from_the_nearest_atom_with_the_most_spin_Å": 3.31, "neighbours": "4 O at 1.95 to 2.03 Å", "spin_on_each_atom": {"HSE06": 0.003, "DD-PBE0": 0.003, "r²SCAN": 0.006, "PBEsol": 0.009, "PBEsol on the mesh": 0.008}, "spin_in_its_sphere_in_HSE06": {"s": -0.003, "p": -0.002, "d": 0.008}, "isotropic_a_MHz": {"HSE06": -5.2, "DD-PBE0": -5.13, "r²SCAN": -5.42, "PBEsol": -3.91, "PBEsol on the mesh": -4.08}, "axial_b_MHz": {"HSE06": -0.48, "DD-PBE0": -0.5, "r²SCAN": -0.58, "PBEsol": -0.57, "PBEsol on the mesh": -0.58}, "principal_values_in_HSE06_MHz": [-6.16, -4.95, -4.48], "axis_of_b_in_HSE06": "0.51 0.86 0.02", "quadrupole_coupling_eQVzz/h_MHz": {"HSE06": 10.8, "DD-PBE0": 10.8, "r²SCAN": 9.16, "PBEsol": 8.36, "PBEsol on the mesh": 8.64}, "η_in_HSE06": 0.34}], "agreement_between_methods": {"about": "Each is against HSE06. The overlap is 1 − Σ|s − s′|/Σ(|s| + |s′|) over all atoms, and is 1 where their spins are the same. The counts and the mean are over the shells above that have a principal value of 5 MHz or more in HSE06, and the mean is of the changes' sizes, in the principal value whose axis lies nearest to that of HSE06's largest. DD-PBE0 has nearly HSE06's share of exact exchange in this host, so their agreement is little test.", "DD-PBE0": {"overlap_of_the_atoms'_spins": 0.99, "shells_with_the_same_sign_of_a": "7 of 7", "same_strongest_shell": true, "mean_change_in_the_largest_principal_value_percent": 2}, "r²SCAN": {"overlap_of_the_atoms'_spins": 0.85, "shells_with_the_same_sign_of_a": "7 of 7", "same_strongest_shell": false, "mean_change_in_the_largest_principal_value_percent": 11}, "PBEsol": {"overlap_of_the_atoms'_spins": 0.77, "shells_with_the_same_sign_of_a": "7 of 7", "same_strongest_shell": false, "mean_change_in_the_largest_principal_value_percent": 35}}, "host_crystal": {"space_group": "P6_3mc", "primitive_cell_Å": ["3.2354 0.0000 0.0000", "-1.6177 2.8020 0.0000", "0.0000 0.0000 5.2115"], "supercell_matrix": [[2, 4, -1], [1, -3, -1], [-4, -3, -1]], "nearest_image_Å": 12.4}, "run_times": ["a rough start in PBEsol or PBEsol+U, an HSE06 relaxation, and the couplings in HSE06 and then in the three other methods, and in PBEsol on a mesh, in VASP (140 atoms): 10,355 s on 32 vCPUs (AMD EPYC)."]}